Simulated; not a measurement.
{"what": "The passage of one Rh atom through monolayer 1H-TaS₂ with no defect.", "series": ["Metals through monolayer 1H-TaS₂ with no defect (the metal changes)", "Rh through openings in monolayer 1H-TaS₂ (the opening changes)", "Rh through sheets with no defect (the sheet changes)"], "method": "Plane-wave PAW DFT in our DFT code, with a smooth cutoff about 450 eV, Gaussian smearing of 0.1 eV, a dipole correction and a search for lower electronic states at each minimum and top. Structures, and every value that names no other method, are from rev-vdW-DF2 on a shifted 2×2 k-mesh, at its own lattice constant. The values of r²SCAN+rVV10, RPBE are single points at those structures, and not their own minima or saddles. RPBE has no dispersion. In our tests r²SCAN+rVV10 made cells of this sheet magnetic with no guest, which is probably false and makes that method's values noisy. Each value under energies includes the change that rev-vdW-DF2 gave on a shifted 4×4 k-mesh. The periodic cell is neutral, with one guest, and the sheet free-standing, with no substrate, metal film or field. Energies are static, with no zero-point or thermal terms, and with collinear spin and no spin–orbit coupling.", "search": "The learned potential PET-MAD-S 1.6 proposed the structures: it dropped the atom on up to ten spots of each face (or of one, where they're alike) and put it at 16 random places in the sheet, all within 2.5 Å of the cell's middle, and relaxed 14 ways through, of which 3 had their minima relaxed in DFT. The minima and tops given here were then relaxed in rev-vdW-DF2, with every atom free and the cell fixed, the tops by a climbing elastic band. The atom was also dropped on any of the usual sites that those lacked in rev-vdW-DF2 itself. The path is the lowest over all those hops, which may be joined through copies by symmetry. Hops that looked far lower than the highest weren't climbed. No path was tried on which the atom stays behind in place of one of the sheet's, so a lower route may exist.", "lab_check": "The barriers are unchecked, as we found no measured one for a metal's passage through a known opening. Against related measurements, mostly on supported sheets or bulk crystals, r²SCAN+rVV10 missed two of our marks. Taking a top under the free atom's energy plus 0.3 eV as passable, it gave 4 of 5 reported outcomes (3 of them inferred with DFT's help), but not the only one that was blocked, Au at bilayer silica. For K on graphene it gave a binding 46% (0.46 eV) stronger, and a height just over 7% lower, than those on graphite, against marks of 25% and 7%. It met our marks on 6 bond lengths in graphene's holes (1.2% off on average; 4 are EXAFS fits of N-doped carbon powders) and on adatoms' sites and magnetism (5 of 6 right, but not Co's site).", "known_errors": "The search can miss a lower path or minimum. A second one, with other random starts and twice the effort, moved 5 of 58 random cases' barriers by over 0.1 eV: one down by 0.4 eV (53%), and four up by 8 to 14%. Another learned potential led DFT to a barrier over 0.1 eV lower in 2 of 27 (by 4 to 5%), and to such a deeper minimum in 1 of 28 (by 7% of its binding). Cells about twice as large moved 10 barriers by 0.05 eV on average (1.5% of their mean, but 45% of the smallest), and their binding energies by up to 7%, though the cases that depend most on the k-mesh weren't among them. In 4 cases VASP, on the same structures, differed by up to 0.02 eV in the barrier (at most 8%) and up to 0.13 eV in the binding energy (29% of that one).", "definitions": "A minimum counts if the guest has pulled none of the sheet's atoms from its place, or else only where no other was found. A landing is the lowest such one that an atom dropped from that side relaxed into, which can lie within the sheet, or at which the proposed paths stopped at over 2.1 Å from the middle on that side, if the way from there has the same top. A barrier is the path's top over that landing, so it leaves out the energy to get away again afterwards. The binding energy is the free atom's and the empty sheet's, less that of the deepest minimum that counts, which needn't lie on the path. A height is over the sheet's middle plane, as that lies about the atom. The solid metal is fcc Rh.", "empty_sheet": {"cell": "Ta16S32", "unstrained_lattice_constant_A": 3.325, "faces_are_alike": true, "widest_straight_channel_radius_to_the_nuclei_A": 1.92, "cell_moment_muB": {"rev-vdW-DF2": 0.0, "r²SCAN+rVV10": 0.02, "RPBE": 0.05}, "work_function_of_the_upper_face_eV": 6.12}, "free_atom_moment_muB": {"rev-vdW-DF2": 3.0, "r²SCAN+rVV10": 3.0, "RPBE": 3.0}, "outcome": "A trap lies on the path, out of which the atom has to climb about 2.7 eV in rev-vdW-DF2, more than the barrier from above.", "energies": {"barrier_from_above_eV": {"rev-vdW-DF2": 2.28, "r²SCAN+rVV10": 2.44, "RPBE": 2.47}, "binding_energy_eV": {"rev-vdW-DF2": 5.07, "r²SCAN+rVV10": 4.44, "RPBE": 3.95}, "top_over_the_free_atom_eV": {"rev-vdW-DF2": -2.38, "r²SCAN+rVV10": -1.54, "RPBE": -1.03}, "top_over_the_deepest_minimum_eV": {"rev-vdW-DF2": 2.69, "r²SCAN+rVV10": 2.9, "RPBE": 2.92}, "deepest_minimum_over_the_solid_metal_eV": {"rev-vdW-DF2": 1.04}, "top_over_the_solid_metal_eV": {"rev-vdW-DF2": 3.73}}, "landing_from_above": {"nearest_neighbours_A": {"S": [2.23, 2.24, 2.24], "Ta": [2.68, 2.68, 2.71]}, "guest_hirshfeld_moment_muB": 0.0, "guest_bader_charge_e": -0.13, "largest_move_of_a_sheet_atom_A": 0.4, "cell_moment_muB": {"rev-vdW-DF2": 0.0, "r²SCAN+rVV10": 3.06, "RPBE": 0.0}, "work_function_of_the_upper_face_eV": 5.85}, "top_of_the_path": {"nearest_neighbours_A": {"S": [2.33, 2.34, 2.38, 2.44], "Ta": [2.42, 2.49, 2.62]}, "guest_hirshfeld_moment_muB": 0.0, "guest_bader_charge_e": -0.06, "sheet_bonds_opened": ["S–Ta from 2.48 to 4.04 Å"], "largest_move_of_a_sheet_atom_A": 0.86, "cell_moment_muB": {"rev-vdW-DF2": 0.0, "r²SCAN+rVV10": 0.18, "RPBE": 0.0}, "work_function_of_the_upper_face_eV": 5.88, "energy_of_bending_the_sheet_alone_eV": 3.81}, "structures": {"about": "Cartesian positions in Å, from rev-vdW-DF2, of the guest and of 24 of the sheet's atoms about its way.", "cell": [[13.302, 0.0, 0.0], [-6.651, 11.52, 0.0], [0.0, 0.0, 17.0]], "empty": ["Ta 0.00 1.92 0.00", "S 1.66 0.96 1.57", "S 1.66 0.96 -1.57", "S 0.00 3.84 1.57", "S 0.00 3.84 -1.57", "Ta 1.66 -0.96 0.00", "S 3.32 -1.92 1.56", "S 3.32 -1.92 -1.56", "Ta 3.31 1.92 0.00", "S 4.99 0.96 1.55", "S 4.99 0.96 -1.55", "Ta 1.65 4.79 0.00", "S 3.32 3.84 1.56", "S 3.32 3.84 -1.56", "Ta 5.00 -0.98 0.00", "S -3.33 -1.92 1.57", "S -3.33 -1.92 -1.57", "Ta -3.33 1.92 0.00", "S -1.66 0.96 1.57", "S -1.66 0.96 -1.57", "Ta -0.01 -3.83 0.00", "Ta -1.67 -0.96 0.00", "S 0.00 -1.92 1.57", "S 0.00 -1.92 -1.57"], "landing_from_above": ["Rh 0.02 0.01 1.86", "Ta -0.01 2.02 0.08", "S 1.95 1.12 1.78", "S 1.61 0.93 -1.46", "S 0.00 3.90 1.60", "S 0.00 3.82 -1.57", "Ta 1.74 -1.02 0.09", "S 3.38 -1.95 1.61", "S 3.31 -1.91 -1.57", "Ta 3.31 1.91 -0.03", "S 5.05 0.98 1.50", "S 4.96 0.94 -1.60", "Ta 1.65 4.79 -0.01", "S 3.37 3.88 1.50", "S 3.30 3.83 -1.60", "Ta 4.98 -0.97 -0.01", "S -3.38 -1.95 1.62", "S -3.30 -1.91 -1.57", "Ta -3.31 1.92 -0.03", "S -1.93 1.11 1.78", "S -1.61 0.93 -1.46", "Ta 0.00 -3.83 -0.03", "Ta -1.76 -1.02 0.10", "S -0.01 -2.22 1.77", "S 0.00 -1.86 -1.46"], "top_of_the_path": ["Rh 0.36 0.15 -0.68", "Ta -0.06 2.51 -0.34", "S 1.69 0.92 1.08", "S 1.69 1.52 -2.01", "S 0.03 3.95 1.51", "S -0.08 4.29 -1.82", "Ta 1.64 -1.51 0.66", "S 3.57 -2.03 1.91", "S 3.20 -1.91 -1.24", "Ta 3.40 2.03 -0.28", "S 4.91 1.01 1.47", "S 5.01 0.86 -1.64", "Ta 1.73 4.92 -0.09", "S 3.27 3.79 1.46", "S 3.37 4.02 -1.71", "Ta 5.02 -0.99 0.09", "S -3.40 -1.96 1.62", "S -3.35 -1.99 -1.59", "Ta -3.21 1.94 -0.14", "S -1.49 0.93 1.29", "S -1.64 0.95 -1.82", "Ta 0.00 -3.99 0.22", "Ta -1.80 -1.17 0.03", "S -0.24 -2.16 1.91", "S 0.06 -2.10 -1.38"]}, "run_times": ["relaxation with rev-vdW-DF2 in our DFT code (3 atoms): 9 s on 8 vCPUs (AMD EPYC).", "starting structures, relaxed by the learned potential PET-MAD-S 1.6 (48 atoms): 29 s on 4 vCPUs (AMD EPYC).", "rev-vdW-DF2 relaxations in our DFT code, with searches for lower electronic states, 22 runs (48 to 49 atoms): 63 to 345 s each on 16 vCPUs (AMD EPYC).", "a search for resting places and paths, by the learned potential PET-MAD-S 1.6 (49 atoms): 1,328 s on 8 vCPUs (Intel Xeon).", "rev-vdW-DF2 climbing elastic band in our DFT code, with a search for lower electronic states at its top, 10 runs (49 atoms): 344 to 550 s each on 16 vCPUs (AMD EPYC, Intel Xeon).", "single points in our DFT code, with searches for lower electronic states, by rev-vdW-DF2, r²SCAN+rVV10, RPBE, 5 runs (1 to 49 atoms): 40 to 1,512 s each on 16 vCPUs (AMD EPYC).", "single points in our DFT code, with searches for lower electronic states, by rev-vdW-DF2 (48 atoms): 120 s on 16 vCPUs (AMD EPYC).", "rev-vdW-DF2 relaxation of the solid metal in our DFT code (1 atoms): 13 s on 8 vCPUs (AMD EPYC)."]}